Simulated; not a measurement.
{"formula": "CsAuAmSe3", "space_group": "Cmcm", "property": "magnetic ground state among collinear orders", "method": {"name": "r²SCAN+rVV10", "program": "dft", "known_error": "On compounds of Ce, Yb and the actinides in our tests, it told rightly whether a magnet has a net moment or is an antiferromagnet in 29 of 41, and gave moments to 30 of 43 that have no magnetic order."}, "notes": ["The moments are spins alone, and a site's is that within a sphere whose radius is about 0.4 of its atom's shortest bond.", "A label such as Se1 counts that element's sites, in the structure's order.", "The values with spin–orbit coupling rest on a further run, with no atom moved and the spins started along c. All the others leave it out.", "Nearly all the compounds of Am from which the hull is built are copies of like elements' compounds, so a missing competing phase is likelier than usual.", "A partly filled 5f shell has several states in r²SCAN, and a calculation can end in one that is up to 0.1 eV per atom above the lowest, with another gap and another ranking of the magnetic orders. In our tests against measurement, r²SCAN bound trivalent americium too weakly, by about 0.8 eV for each Am atom, and tetravalent by 0.4. So it can make americium divalent where it really isn't.", "The moments on americium are the spins alone, without the orbital moment. In trivalent americium, the usual kind, the orbital moment cancels the spin, so americium may really have no moment.", "r²SCAN puts the filled 5f levels of americium too high and the empty ones too low, which can close a gap.", "r²SCAN+rVV10 can give a metal moments that are too large, or that the real one lacks, and can choose the wrong order."], "caution": "Some of these results are doubtful; see the notes after them.", "values": {"magnetic_order": "antiferromagnetic", "kind_of_order_is_decided_in_this_method": false, "net_moment_μB_per_formula_unit": 0.0, "site_moments_μB": {"Au": [0.17, -0.17], "Am": [5.8, -5.8], "Se1": [0.23, -0.23], "Se2": [0.2, -0.2]}, "with_spin_orbit": {"sizes_of_spin_moments_μB": {"Au": 0.16, "Am": 5.55, "Se": 0.18}}, "without_it_on_the_same_k_points": {"sizes_of_spin_moments_μB": {"Au": 0.17, "Am": 5.8, "Se": 0.21}}, "list_of_orders": [{"order": "the ground state's order (spins opposed in none of the Am–Am pairs at 4.21 Å, none at 5.38 Å and all at 8.15 Å)", "energy_meV_per_magnetic_atom": -2.5}, {"order": "parallel spins", "energy_meV_per_magnetic_atom": 0}, {"order": "spins opposed in half of the Am–Am pairs at 4.21 Å, none at 5.38 Å and 3/4 at 8.15 Å", "energy_meV_per_magnetic_atom": 29}, {"order": "spins opposed in none of the Am–Am pairs at 4.21 Å, half at 5.38 Å and all at 8.15 Å", "energy_meV_per_magnetic_atom": 41}, {"order": "spins opposed in none of the Am–Am pairs at 4.21 Å, all at 5.38 Å and none at 8.15 Å", "energy_meV_per_magnetic_atom": 103}]}, "structure": {"cell": {"a": 4.206, "b": 15.74, "c": 10.769}, "sites": [["Cs", "4c", 0, 0.2555, 0.25], ["Au", "4c", 0, 0.5483, 0.25], ["Am", "4a", 0, 0, 0], ["Se", "4c", 0, 0.9411, 0.25], ["Se", "8f", 0, 0.3777, 0.5418]], "relaxed_in": "r²SCAN+rVV10", "starting_structure": "a guess, made by putting other elements into another crystal's structure, with its cell estimated from like compounds, by learned potentials and a fit to DFT's volumes"}, "ground_state": {"method": "r²SCAN+rVV10", "program": "dft", "energy_above_hull_meV_per_atom": 35}, "notes_on_the_results": {"notes": ["By their coarse meshes of k-points, the list's energies can be several meV off.", "The magnetic order is undecided, since the lowest states are too close to rank with confidence. One of them has a net moment of 5.0 μB per formula unit, and the values are for another. Spins are parallel out to 6.83 Å, and opposed in all of the Am–Am pairs at 8.15 Å and in none at 8.41 Å. The spins form alternating (010) layers, 7.9 Å apart. The pairs that Se bridges at over 140° are Am–Se–Am at 5.38 Å (142°), all parallel.", "This is the lowest state found from ten collinear starts. The list's distances and energies, per Am, are from rougher runs with fewer k-points, on the structure relaxed from parallel spins. With the full k-points, and relaxed only where that promised a gain, this state lies 2.1 meV per Am below parallel spins. Relaxing this order promised next to no gain, so its structure is the one to which the parallel start relaxed. The list leaves out further states, from +41 up."]}}